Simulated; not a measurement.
{"formula": "ZrNbPt4", "space_group": "C2/m", "property": "electric field gradients and quadrupole couplings", "method": {"name": "r²SCAN", "program": "dft", "known_error": "These runs use's own PAW data, which differ from the ground state's."}, "notes": ["The gradients are for atoms at rest. Vzz is the tensor's principal value of largest size. A coupling is the size of eQVzz/h, for the isotope's tabulated quadrupole moment Q (Stone, IAEA, INDC(NDS)-0833, 2021). A site's number counts its element's sites in the structure's order.", "Spin–orbit coupling is left out, which can move the gradients at and beside Pt. In our tests it moved some heavy elements' by next to nothing, and Bi's in Bi₂Se₃ by over half."], "caution": "Some of these results are doubtful; see the notes after them.", "values": {"sites": {"Zr": {"Vzz_1e21_V_per_m2": -1.48, "asymmetry": 0.45, "isotope": "91Zr", "quadrupole_coupling_size_MHz": 6.3, "highest_NQR_line_MHz": 1.82}, "Nb": {"Vzz_1e21_V_per_m2": 1.51, "asymmetry": 0.56, "isotope": "93Nb", "quadrupole_coupling_size_MHz": 11.7, "highest_NQR_line_MHz": 1.9}, "Pt1": {"Vzz_1e21_V_per_m2": -23.6, "asymmetry": 0.09, "Vzz_axis": "along its bonds to Pt and Zr"}, "Pt2": {"Vzz_1e21_V_per_m2": -20.7, "asymmetry": 0.04, "Vzz_axis": "along its bonds to Nb and Pt"}}}, "structure": {"cell": {"a": 9.205, "b": 3.445, "c": 6.872, "beta": 111.84}, "sites": [["Zr", "2a", 0, 0, 0], ["Nb", "2c", 0, 0, 0.5], ["Pt", "4i", 0.3371, 0, 0.1799], ["Pt", "4i", 0.3406, 0, 0.6603]], "relaxed_in": "r²SCAN", "starting_structure": "a calculated one from the Alexandria database"}, "ground_state": {"method": "r²SCAN", "program": "dft", "energy_above_hull_meV_per_atom": 55, "magnetic_order": "none"}, "notes_on_the_results": {"notes": ["By Löwdin's projections in the DFT code, Pt1's d orbitals hold 8.98 electrons, and dxy + dx²−y² − (dxz + dyz)/2 − dz² is 0.00, with z along the axis of Vzz; Pt2's d orbitals hold 8.97 electrons, and dxy + dx²−y² − (dxz + dyz)/2 − dz² is +0.02, with z along the axis of Vzz. These counts move charge from anions to cations, so they compare only between sites with like neighbours, and to about 0.03 electron. A positive imbalance makes Vzz more positive, but uneven p orbitals, which aren't counted, often outweigh it.", "The gradient at Pt1 and Pt2 is what is left of large parts that cancel.", "At Zr and Nb, a coarser mesh of k-points may change the gradient by up to a quarter, or by 0.04 × 10²¹ V/m² where it is small.", "We haven't compared a gradient at Pt1 and Pt2 with measurement, so the known error doesn't cover it."]}, "run_times": {"this_property": ["r²SCAN single point with electric field gradients (6 atoms, 3,888 k-points): 57 s on 16 vCPUs (Intel Xeon).", "r²SCAN single point with electric field gradients on a coarser k-mesh as a check (6 atoms, 1,944 k-points): 54 s on 4 vCPUs (Intel Xeon).", "r²SCAN single point (6 atoms, 945 k-points): 58 s on 4 vCPUs (Intel Xeon).", "Together these used 23 vCPU-minutes."]}}